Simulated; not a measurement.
{"formula": "TaMnAl", "space_group": "Imma", "property": "magnetic moments under pressure", "method": {"name": "r²SCAN, from cells of slightly less and more volume with the shape and atoms relaxed, at 0 K", "program": "dft", "known_error": "In our tests of r²SCAN on three strongly magnetic metals, the net moment's fall with pressure was within 12% of the measured one in two of them, but three times too small in YFe₂, and in 29 crystals whose d ln m/d ln V was 1 or more, another meta-GGA found no magnetic order in half, and typically differed by a factor of two in the rest."}, "notes": ["r²SCAN can give V, Cr or Mn moments that are too large, or that the real metal lacks, and may then make it far too soft. In one test, on ten metals in which a third or more of the atoms were of those elements and had at least 1 μB, three bulk moduli were 24 to 43% below the measured ones, and the rest within 18%.", "The values leave out spin–orbit coupling.", "The remaining notes are on the crystal's structure and ground state.", "r²SCAN can give a metal moments that are too large, or that the real one lacks, and can choose the wrong order."], "values": {"log_moment_slope_with_log_volume": 1.52, "hydrostatic_bulk_modulus_GPa": 149}, "structure": {"cell": {"a": 4.921, "b": 5.123, "c": 7.124}, "sites": [["Ta", "4e", 0, 0.25, 0.6307], ["Mn", "4c", 0.25, 0.25, 0.25], ["Al", "4a", 0, 0, 0]], "relaxed_in": "r²SCAN", "starting_structure": "a calculated one from the Alexandria database"}, "ground_state": {"method": "r²SCAN", "program": "dft", "energy_above_hull_meV_per_atom": 0, "magnetic_order": "antiferromagnetic"}, "notes_on_the_results": {"notes": ["With 2% less and more volume (steps of 0.02 in ln V), and the shape and atoms relaxed, in the same magnetic order, the pressure changes by +3.09 and −2.85 GPa, which is a bulk modulus of 149 GPa. Each 1% of volume changes a by 0.33%, b by 0.34% and c by 0.34%.", "The integral of the spin density's size, which is 1.16 μB per atom, changes by −3.12% when squeezed and by +2.95% when stretched, so d ln m/d ln V is 1.52."]}, "run_times": {"this_property": ["r²SCAN relaxation in a fixed cell, 6 runs (12 atoms, 490 k-points, spin-polarised): from 10 s (2 steps) to 36 s (3 steps) on 16 vCPUs, summing to 2.0 min."]}}